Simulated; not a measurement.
{"subject": "Segregation of As in place of Si to the Σ11 (113)[1-10] symmetric tilt boundary of NiSi2 (fluorite)", "series": ["Guests in place of Si at the Σ11 (113)[1-10] symmetric tilt boundary of NiSi2 (fluorite), in which the guest changes", "As in place of Si at the grain boundaries of NiSi2 (fluorite), in which the boundary changes"], "method": "Plane-wave PAW r²SCAN, at a cutoff of 480 eV, with no spin–orbit coupling, zero-point energy or entropy. The periodic cell has 126 sites and one guest for every 0.72 nm² of the boundary, 8.5 Å from its images. Its size is fixed, and its second boundary, whose atoms are held, is 11.7 Å away. The learned potential PET-MAD proposed forms at the boundary from 41 starts. r²SCAN relaxed 5 of those forms, mostly the likeliest to be lowest. The perfect crystal, in a cell of 96 sites, was searched likewise. Throughout, the perfect crystal included, the guest replaces one Si atom. It may prefer another sort of site, which isn't compared here. A guest beside a vacancy wasn't tried, and a large one may lie lower there. Relaxations ran to 0.015 eV/Å, looser than the program's default, on 5 k-points with a Gaussian smearing of 0.25 eV. Each energy is a single point on 35 k-points, at a smearing of 0.15 eV, with a search for lower electronic states, extrapolated to no smearing. In those the program solves a few k-points and interpolates to the rest, which isn't its default, and the search's trials take a coarser mesh. The other cells' meshes are about as dense. The other methods are such single points on r²SCAN's lowest structures, scaled to their own volume of NiSi2: PBEsol (360 eV, lengths × 1.0007) and RPBE (360 eV, lengths × 1.0174). Neighbours are an element's atoms up to 1.25 times as far as its nearest. A segregation energy is a form's energy less that of the guest's lowest form in the perfect crystal, so a negative one means that the boundary binds it. Whether the guest would dissolve or precipitate isn't tested.", "known_errors": "In our tests on 6 cases in conducting compounds, twice the area moved the lowest segregation energy by 0.03 eV on average (3% of the mean size, and at most 0.05 eV), and the change in the work of separation by 0.02 eV on average (2% of the mean size, and at most 0.03 eV). Harder searches on other potentials found a form over 0.05 eV lower, in the bulk or at the boundary, in 1 of 20 random cases, and on the faces in 1 of 20. The wider cells were of NiAl, RuAl and TiN, the searches were in those, ZrN and TaN, and neither had a silicide or an antisite. ", "lab_check": "Too few measurements could be compared to pass or fail our segregation energies in conducting compounds. Against the only one, a loosely measured free energy in NiAl, r²SCAN bound the guest too strongly, by 438% of the measured size.", "clean_boundary": {"method": "r²SCAN", "crystal": "fluorite", "sigma": 11, "disorientation_deg": 50.48, "energy_J_m2": 0.734, "excess_volume_A": 0.31, "work_of_separation_J_m2": 2.15, "roomiest_hole_radius_A": 2.31, "roomiest_hole_radius_in_the_bulk_A": 2.33, "repeat_in_coincidence_cells": 1, "found_by": "A search of 2,707 trials on interatomic potentials, ranked by the learned PET-MAD, varied the grains' slide, the boundary's number of atoms and its repeat, at the crystal's composition. r²SCAN relaxed the lowest candidates, and this is the lowest of those that ended soundly, or the simplest that ties with it."}, "in_the_perfect_crystal": [{"form": "in place of Si", "r²SCAN": {"site_without_the_guest": {"neighbours": "4 Ni at a mean 2.33 Å and 6 Si at a mean 2.69 Å", "Voronoi_volume_A3": 14.0}, "guest_to_neighbours_A": {"Ni": [2.41, 2.41, 2.41, 2.41], "Si": [2.75, 2.75, 2.75, 2.75, 2.75, 2.75]}, "guest_Voronoi_volume_A3": 15.2, "largest_move_of_the_host_A": 0.08, "guest_Bader_charge_e": -0.15}}], "at_the_boundary": [{"form": "in place of Si, on the plane (the roomiest site)", "such_places_per_nm2": 4.16, "r²SCAN": {"site_without_the_guest": {"neighbours": "3 Ni at a mean 2.36 Å and 4 Si at a mean 2.48 Å", "Voronoi_volume_A3": 15.3}, "guest_to_neighbours_A": {"Ni": [2.34, 2.34, 2.77], "Si": [2.37, 2.58, 2.69, 2.69]}, "guest_Voronoi_volume_A3": 16.5, "largest_move_of_the_host_A": 0.23, "guest_Bader_charge_e": -0.39, "segregation_energy_eV": -0.58}}, {"form": "in place of Si, on the plane", "such_places_per_nm2": 4.16, "r²SCAN": {"site_without_the_guest": {"neighbours": "3 Ni at a mean 2.38 Å and 4 Si at a mean 2.54 Å", "Voronoi_volume_A3": 14.8}, "guest_to_neighbours_A": {"Ni": [2.4, 2.4, 2.54], "Si": [2.44, 2.5, 2.78, 2.78]}, "guest_Voronoi_volume_A3": 15.8, "largest_move_of_the_host_A": 0.14, "guest_Bader_charge_e": -0.24, "segregation_energy_eV": -0.54}}, {"form": "in place of Si, 1.3 Å from the plane", "such_places_per_nm2": 8.31, "r²SCAN": {"site_without_the_guest": {"neighbours": "4 Ni at a mean 2.37 Å and 6 Si at a mean 2.77 Å", "Voronoi_volume_A3": 14.8}, "guest_to_neighbours_A": {"Ni": [2.39, 2.39, 2.42, 2.45], "Si": [2.65, 2.73, 2.78, 2.82, 2.84, 3.24]}, "guest_Voronoi_volume_A3": 15.7, "largest_move_of_the_host_A": 0.13, "guest_Bader_charge_e": -0.2, "segregation_energy_eV": -0.24}}, {"form": "in place of Si, 3.1 Å from the plane", "such_places_per_nm2": 8.31, "r²SCAN": {"site_without_the_guest": {"neighbours": "4 Ni at a mean 2.32 Å and 5 Si at a mean 2.70 Å", "Voronoi_volume_A3": 14.5}, "guest_to_neighbours_A": {"Ni": [2.29, 2.34, 2.41, 2.42], "Si": [2.61, 2.71, 2.75, 2.82, 2.92]}, "guest_Voronoi_volume_A3": 15.3, "largest_move_of_the_host_A": 0.08, "guest_Bader_charge_e": -0.17, "segregation_energy_eV": -0.23}}, {"form": "in place of Si, 2.1 Å from the plane (the tightest site)", "such_places_per_nm2": 8.31, "r²SCAN": {"site_without_the_guest": {"neighbours": "4 Ni at a mean 2.35 Å and 6 Si at a mean 2.70 Å", "Voronoi_volume_A3": 14.1}, "guest_to_neighbours_A": {"Ni": [2.39, 2.41, 2.43, 2.45], "Si": [2.62, 2.64, 2.8, 2.81, 2.84, 2.91]}, "guest_Voronoi_volume_A3": 15.2, "largest_move_of_the_host_A": 0.11, "guest_Bader_charge_e": -0.2, "segregation_energy_eV": 0.12}}], "lowest_form": {"segregation_energy_eV": {"r²SCAN": -0.58, "PBEsol": -0.49, "RPBE": -0.45}, "agreement": "The methods agree on the sign. In r²SCAN, PBEsol and RPBE the boundary binds the guest. They span 0.13 eV, or 22% of the largest."}, "cohesion": {"method": "The cell is parted at the weakest cut that was found for the clean boundary (others may be as weak) by 13 Å of vacuum, with a dipole correction, and relaxed. The change in the work of separation is the guest's energy on the faces less that in its lowest form at the boundary (Rice and Wang's measure), so a positive one strengthens it and a negative one embrittles it. This is ideal brittle parting, with no plasticity, and it matters only as far as the guest gathers there. r²SCAN relaxed 3 of the potential's forms on the faces.", "lab_check": "Too few measurements could be compared to pass or fail our changes to cohesion in conducting compounds. r²SCAN had the right sign for 0 of 2 guests that mechanical tests find to strengthen NiAl's boundaries, or for 2 of 2 with the guest left where the cut finds it. No other compound was checked.", "with_the_guest_in_its_lowest_form_on_or_just_under_either_face": {"form": "in place of Si, in the outermost plane of a face that ends in Ni and Si", "r²SCAN": {"site_without_the_guest": {"neighbours": "2 Ni at a mean 2.34 Å and 3 Si at a mean 2.60 Å"}, "guest_to_neighbours_A": {"Ni": [2.39, 2.43], "Si": [2.6, 2.61, 2.75]}, "largest_move_of_the_host_A": 0.03, "guest_Bader_charge_e": -0.26, "change_in_work_function_eV": -0.17, "segregation_energy_eV": -1.57}, "change_in_work_of_separation_eV_per_guest": {"r²SCAN": -0.99, "PBEsol": -0.88, "RPBE": -0.86}, "at_this_coverage": {"r²SCAN": {"J_m2": -0.22, "percent_of_the_clean_work": -10.2}}, "agreement": "The methods agree on the sign. In r²SCAN, PBEsol and RPBE it lowers the work of separation of the boundary. They span 0.13 eV, or 13% of the largest."}, "with_the_guest_left_where_that_cut_finds_it": {"form": "in place of Si, in the outermost plane of a face that ends in Ni and Si", "r²SCAN": {"site_without_the_guest": {"neighbours": "2 Ni at a mean 2.37 Å and 3 Si at a mean 2.57 Å"}, "guest_to_neighbours_A": {"Ni": [2.41, 2.43], "Si": [2.6, 2.61, 2.7]}, "largest_move_of_the_host_A": 0.05, "guest_Bader_charge_e": -0.28, "change_in_work_function_eV": -0.17, "segregation_energy_eV": -1.53}, "change_in_work_of_separation_eV_per_guest": {"r²SCAN": -0.95, "PBEsol": -0.85, "RPBE": -0.82}, "at_this_coverage": {"r²SCAN": {"J_m2": -0.21, "percent_of_the_clean_work": -9.8}}, "agreement": "The methods agree on the sign. In r²SCAN, PBEsol and RPBE it lowers the work of this parting, which isn't the easiest. They span 0.13 eV, or 14% of the largest."}}, "structure": {"about": "The lowest form at the boundary, relaxed in r²SCAN, in Å, from the guest outwards. The boundary is normal to z.", "cell": [[5.713, -6.316, 0.0], [5.713, 6.316, 0.0], [0.0, 0.0, 23.364]], "atoms": "As 0.00 0.00 0.00; Ni -0.91 -0.92 -1.95; Ni -0.91 -0.92 1.95; Si 1.77 -1.58 0.00; Si -2.17 -1.41 0.00; Si -0.85 1.44 -2.11; Si -0.85 1.43 2.11; Ni -0.75 2.67 0.00; Si 1.02 -0.40 -3.08; Si 1.02 -0.40 3.08; Si -0.73 -3.21 -1.33; Si -0.73 -3.21 1.33; Si 3.55 0.12 0.00; Si 1.16 3.14 -1.32; Si 1.15 3.14 1.33; Ni 2.90 -0.92 -1.95; Ni 2.90 -0.92 1.95; Si 2.96 1.41 2.09; Si 2.96 1.42 -2.09; Ni 3.09 2.54 0.00; Ni 1.05 1.95 3.35; Ni 1.05 1.95 -3.35; Si -4.04 0.08 0.00; Ni 1.20 -3.86 0.00; Si -2.80 -0.38 -3.05; Si -2.80 -0.39 3.05; Si -2.63 3.10 -1.35; Si -2.63 3.10 1.36; Si -0.87 -2.09 -3.86; Si -0.87 -2.09 3.86; Ni -2.78 1.97 -3.38; Ni -2.78 1.97 3.38; Si -0.29 4.96 0.00; Ni -4.73 -0.92 -1.95; Ni -4.73 -0.92 1.95; Si -0.86 2.51 -4.57; Si -0.87 2.51 4.57; Si 2.93 -2.08 -3.88; Si 2.93 -2.08 3.88; Si 1.06 -4.92 -2.10; Si 1.06 -4.92 2.11; Ni 1.02 -1.55 -5.16; Ni 1.01 -1.56 5.16; Si 1.04 0.75 -5.36; Si 1.04 0.75 5.36; Ni -0.87 -4.36 -3.35; Ni -0.87 -4.36 3.36; Si 4.82 -0.40 -3.07; Si 4.82 -0.40 3.07; Si 1.03 4.22 3.87; Si 1.03 4.22 -3.86; Si 2.94 2.51 -4.57; Si 2.94 2.51 4.57; Ni -2.78 -1.55 -5.14; Si 1.03 -3.81 -4.58; Ni -2.78 -1.55 5.14; Si 1.03 -3.81 4.58; Si -2.77 0.75 -5.36; Si -2.77 0.75 5.36; Si -0.89 -0.98 -6.33; Si -0.89 -0.98 6.33; Ni -0.86 1.33 -6.54; Ni -0.86 1.32 6.54; Si 2.93 -0.99 -6.33; Si 2.92 -0.99 6.33; Ni -0.88 4.76 5.15; Ni -0.88 4.76 -5.15; Si 4.85 0.75 -5.35; Si 4.85 0.75 5.36; Ni 2.95 1.33 -6.54; Ni 2.95 1.33 6.54; Si 1.02 -2.74 -7.12; Si 1.02 -2.74 7.12; Si -4.69 -0.99 -6.33; Si -4.69 -0.99 6.33; Si -0.88 3.58 -7.12; Si -0.88 3.57 7.12; Si 1.04 1.85 -7.82; Si 1.04 1.86 7.82; Si -2.79 -2.74 -7.11; Si -2.79 -2.74 7.11; Ni 1.04 -5.00 -6.55; Ni 1.04 -4.99 6.55; Si -2.77 1.86 -7.82; Si -2.77 1.86 7.82; Ni -0.89 -2.19 -8.33; Si -0.84 0.16 -8.62; Si -0.84 0.16 8.62; Ni -0.89 -2.19 8.34; Si -0.87 -4.46 7.82; Si -0.87 -4.46 -7.82; Ni 2.92 -2.19 -8.34; Ni 2.92 -2.19 8.34; Si 2.97 0.16 8.62; Si 2.97 0.16 -8.62; Ni 1.02 4.12 -8.33; Ni 1.02 4.12 8.33; Si 0.99 -1.65 -9.59; Si 0.99 -1.65 9.59; Si -4.65 0.16 -8.62; Si -4.65 0.16 8.62; Ni 1.09 0.68 -9.74; Ni 1.09 0.68 9.74; Si -2.81 -1.65 -9.59; Si -2.82 -1.65 9.59; Ni -2.72 0.68 -9.74; Ni -2.72 0.68 9.74; Si -0.91 4.67 -9.59; Si -0.91 4.67 9.59; Si 0.90 2.95 -10.35; Si 0.90 2.95 10.35; Ni 4.90 0.68 -9.74; Ni 4.90 0.68 9.74; Si -1.01 -3.37 -10.35; Si -1.01 -3.37 10.35; Si -2.91 2.95 -10.35; Si -2.91 2.95 10.35; Si 0.42 -0.33 -11.68; Si -1.45 1.17 -11.68; Si 2.36 1.17 -11.68; Ni 0.87 -2.78 -11.68; Si -3.39 -0.33 -11.68; Ni -1.03 3.54 -11.68; Ni -2.93 -2.78 -11.68; Si 4.23 -0.33 -11.68; Si 0.46 -5.14 -11.68"}, "run_times": ["relaxations with the learned potential PET-MAD, which propose the guest's sites, 3 runs (96 to 126 atoms): 78 to 177 s each on 16 vCPUs (AMD EPYC).", "r²SCAN relaxation, 14 runs (96 to 126 atoms): 52 to 414 s each on 8 vCPUs (AMD EPYC, Intel Xeon).", "r²SCAN single point, with a search for lower electronic states, in the DFT code, 2 runs (96 atoms): 416 to 454 s each on 8 vCPUs (AMD EPYC).", "PBEsol stresses of the perfect crystal, for its lattice, in the DFT code (3 atoms): 6 s on 16 vCPUs (AMD EPYC).", "PBEsol single point, with a search for lower electronic states, in the DFT code, 4 runs (96 to 126 atoms): 155 to 369 s each on 8 vCPUs (AMD EPYC).", "RPBE stresses of the perfect crystal, for its lattice, in the DFT code (3 atoms): 6 s on 16 vCPUs (AMD EPYC).", "RPBE single point, with a search for lower electronic states, in the DFT code, 4 runs (96 to 126 atoms): 176 to 356 s each on 8 vCPUs (AMD EPYC).", "r²SCAN single point, with a search for lower electronic states, in the DFT code, 3 runs (126 atoms): 40 to 53 s each on one H200.", "r²SCAN single point, with a search for lower electronic states, in the DFT code, 5 runs (126 atoms): 299 to 475 s each on 16 vCPUs (AMD EPYC).", "r²SCAN single point, with a search for lower electronic states, in the DFT code (126 atoms): 47 s on one H100.", "PBEsol single point, with a search for lower electronic states, in the DFT code, 2 runs (126 atoms): 19 to 22 s each on one H200.", "PBEsol single point, with a search for lower electronic states, in the DFT code (126 atoms): 24 s on one H100.", "RPBE single point, with a search for lower electronic states, in the DFT code, 2 runs (126 atoms): 19 s each on one H200.", "RPBE single point, with a search for lower electronic states, in the DFT code (126 atoms): 24 s on one H100."]}